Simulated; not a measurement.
{"formula": "AgHgPS4", "space_group": "Pc", "property": "Pockels effect", "method": {"name": "r²SCAN perturbation theory for χ⁽²⁾, the Raman tensors, the Born charges and the vibrations at Γ, in a clamped cell at 0 K and at low optical frequency", "program": "The DFT code, with our own scripts for combining those by Veithen, Gonze and Ghosez's formula", "known_error": "In our tests on ten bulk crystals with gaps over 1.5 eV in r²SCAN, a main entry was typically 16% from the measured one and 0.6 to 1.3 times it, but three or four times off against films of AlN and GaN, and other entries were rougher."}, "notes": ["r is in Voigt's notation, with x along a, y along b and z normal to both. Symmetry gives the entries that aren't listed, and all change sign in the inverted crystal.", "Each largest value is over all polarisations of the light and directions of the field. The field's sense, which isn't given, is the one that makes r positive, and its parts' signs follow that.", "A field E changes the refractive index n by −n³rE/2.", "The electrons' and the ions' parts are given for the six largest entries only.", "The tests that give the known error had no compound of Hg.", "The values leave out spin–orbit coupling.", "The remaining notes are on the crystal's structure and ground state.", "r²SCAN puts Cu's and Ag's filled d levels too high, so such a compound's gap is typically 0.6 to 1.1 eV too narrow, and can close."], "structure": {"cell": {"a": 6.32, "b": 6.486, "c": 9.835, "beta": 129.13}, "sites": [["Ag", "2a", 0, 0.1379, 0], ["Hg", "2a", 0.2457, 0.3156, 0.745], ["P", "2a", 0.49, 0.1839, 0.4963], ["S", "2a", 0.1302, 0.3091, 0.2832], ["S", "2a", 0.4294, 0.1193, 0.0261], ["S", "2a", 0.6225, 0.3478, 0.7172], ["S", "2a", 0.7762, 0.2148, 0.4602]], "relaxed_in": "r²SCAN", "starting_structure": "a calculated one from the Open Quantum Materials Database"}, "values": {"largest_r_pm_per_V": 8.0, "largest_n3r_pm_per_V": 141, "largest_n3r_over_the_permittivity_along_the_field_pm_per_V": 11.0, "of_the_largest_r": {"light_polarised": "at θ = 80° from z and φ = 180° from x", "field": "at θ = 73° from z and φ = 180° from x", "electrons_part_pm_per_V": 4.68, "ions_part_pm_per_V": 3.32, "clamped_permittivity_along_the_field": 12.8, "vibrations_that_give_most": [{"frequency_cm-1": 114, "part_pm_per_V": 1.14, "kinetic_energy": "49% on S, 28% on Ag and 16% on P"}, {"frequency_cm-1": 40, "part_pm_per_V": 0.84, "kinetic_energy": "50% on Ag, 38% on Hg and 11% on S"}, {"frequency_cm-1": 101, "part_pm_per_V": 0.59, "kinetic_energy": "50% on S, 19% on Ag, 17% on P and 14% on Hg"}]}, "r_pm_per_V": {"r11": -6.93, "r23": -5.04, "r31": 4.84, "r42": -4.77, "r13": 3.5, "r53": 3.47, "r62": 3.46, "r51": 3.24, "r21": 1.98, "r33": 0.26}, "electrons_parts_pm_per_V": {"r11": -3.65, "r23": -3.5, "r31": 1.89, "r42": -3.32, "r13": 2.54, "r53": 1.86}, "ions_parts_pm_per_V": {"r11": -3.28, "r23": -1.55, "r31": 2.95, "r42": -1.45, "r13": 0.96, "r53": 1.61}, "refractive_indices_for_light_polarised": {"along b": 2.52, "at θ = 14° from z and φ = 0° from x": 2.585, "at θ = 76° from z and φ = 180° from x": 2.602}}, "ground_state": {"method": "r²SCAN", "program": "dft", "energy_above_hull_meV_per_atom": 0, "magnetic_order": "none"}, "notes_on_the_results": {"notes": ["The electrons' response keeps r²SCAN's own gap, which is about 1.9 eV on its k-mesh, though a mesh can miss the band edges. The cell is clamped, as above its acoustic resonances, so the part that a piezoelectric strain adds is left out.", "The product n³r is largest for about the same light and field as r.", "The ratio of n³r to the clamped permittivity along the field is largest for about the same light and field as r."]}, "run_times": {"this_property": ["r²SCAN DFPT Raman tensors and χ⁽²⁾ with their ground state (14 atoms, 48 k-points, 168-point k-mesh for the density and further k-points of its own for the field's response): 3.6 min on 16 vCPUs (AMD EPYC).", "r²SCAN DFPT Γ-point phonons, permittivity and Born charges with their ground state (14 atoms, 54 k-points, further k-points of its own for the field's response): 85 s on 16 vCPUs (AMD EPYC).", "Together these used 80 vCPU-minutes."]}}